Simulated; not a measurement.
{"formula": "ZnAl2O4", "space_group": "Fd-3m", "property": "an insulator's band gap by Slater's half-occupation idea, a semilocal stand-in for GW", "method": {"name": "the DFT-1/2 method, starting from the crystal as relaxed in r²SCAN", "program": "VASP 6.6.1; Quantum ESPRESSO 7.5 for the free atoms' tabulated potentials", "run_in": "PBEsol-1/2", "in_general": "Ferreira, Marques and Teles's method (2008) adds to PBEsol the change in an atom's potential on losing half an electron, cut off to give the widest gap. It is self-consistent, without spin–orbit coupling. Quantum ESPRESSO's atomic code gives that change in the potential, and VASP the levels. Our own scripts trim the change, add it to the PAW data, choose the shells and radii, and find the band edges.", "caveats": ["Its base functional and its rule for d shells were kept here partly because the alternatives overshot measured gaps further, and this crystal may have been among those compared."]}, "values": {"band_gap_in_PBEsol-1/2_in_eV": 6.54, "excess_of_the_least_direct_gap_over_the_band_gap_in_PBEsol-1/2_in_eV": 0}, "structure": {"origin_choice": 2, "cell": {"a": 8.079}, "sites": [["Zn", "8a", 0.125, 0.125, 0.125], ["Al", "16d", 0.5, 0.5, 0.5], ["O", "32e", 0.2641, 0.2641, 0.2641]], "relaxed_in": "r²SCAN", "starting_structure": "a measured one from the Crystallography Open Database"}, "notes_on_the_results": {"notes": ["Band gap in PBEsol-1/2, by VASP, on the structure that r²SCAN gave: 6.54 eV, direct, at Γ.", "In plain PBEsol, the valence top's projection on the atoms' orbitals is 78% O p and 18% Zn d. Zn 3d came to hold a quarter of it once another shell had been corrected. Half an electron was taken from each of O 2p and Zn 3d.", "The radii were scanned on a coarser k-mesh, where plain PBEsol gives a gap of 4.01 eV. With O 2p's potential cut off at 1.18, 1.38 and 1.61 Å, the gap is 6.29, 6.54 and 6.25 eV, against 4.31 without it, so 1.37 Å was taken, at the peak of a curve through those. With Zn 3d's potential cut off at 0.71, 0.84 and 0.98 Å, the gap is 6.50, 6.54 and 6.49 eV, against 5.60 without it, so 0.83 Å was taken, at the peak of a curve through those.", "With the correction, the projection is 78% O p and 18% Zn d at the valence top, and 40% O s, 37% Zn s and 18% Al s at the conduction bottom. Only 56% of the bottom projects on the atoms' orbitals, so much of it lies outside their spheres, which those shares don't show.", "Band gap in r²SCAN itself, by our DFT code in the ground state: 4.77 eV, direct, at Γ."]}, "run_times": {"this_calculation": ["VASP, PBEsol-1/2 ground state and band-edge search, with the coarser runs that choose the correction (14 atoms, 4×4×4 k-mesh): 2.3 min on 16 vCPUs (Intel Xeon)."]}}